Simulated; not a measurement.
{"formula": "CsCN3O6", "space_group": "P2_1/c", "property": "electric field gradients and quadrupole couplings", "method": {"name": "r²SCAN", "program": "dft", "known_error": "In our tests on 74 crystals, 83 quadrupole couplings of various elements lay typically 10% from the measured ones, and within 25% four times in five, though small ones can be far off."}, "notes": ["The gradients are for atoms at rest. Vzz is the tensor's principal value of largest size. A coupling is the size of eQVzz/h, for the isotope's tabulated quadrupole moment Q (Stone, IAEA, INDC(NDS)-0833, 2021). A site's number counts its element's sites in the structure's order.", "The remaining notes are on the crystal's structure and ground state.", "The gap in r²SCAN is typically 20 to 30% too narrow, by our tests."], "caution": "Some of these results are doubtful; see the notes after them.", "values": {"sites": {"Cs": {"Vzz_1e21_V_per_m2": 3.04, "asymmetry": 0.42, "isotope": "133Cs", "quadrupole_coupling_size_MHz": 0.252, "highest_NQR_line_MHz": 0.053}, "C": {"Vzz_1e21_V_per_m2": -5.91, "asymmetry": 0.07}, "N1": {"Vzz_1e21_V_per_m2": 1.25, "asymmetry": 0.29, "Vzz_axis": "at 29° to its shortest bond (to O)", "isotope": "14N", "quadrupole_coupling_size_MHz": 0.618, "highest_NQR_line_MHz": 0.509}, "N2": {"Vzz_1e21_V_per_m2": 1.18, "asymmetry": 0.18, "Vzz_axis": "at 28° to its shortest bond (to O)", "isotope": "14N", "quadrupole_coupling_size_MHz": 0.585, "highest_NQR_line_MHz": 0.465}, "N3": {"Vzz_1e21_V_per_m2": 1.37, "asymmetry": 0.41, "Vzz_axis": "at 28° to its shortest bond (to O)", "isotope": "14N", "quadrupole_coupling_size_MHz": 0.679, "highest_NQR_line_MHz": 0.579}, "O1": {"Vzz_1e21_V_per_m2": -20.9, "asymmetry": 0.98, "isotope": "17O", "quadrupole_coupling_size_MHz": 12.9, "highest_NQR_line_MHz": 3.43}, "O2": {"Vzz_1e21_V_per_m2": -21.9, "asymmetry": 0.76, "isotope": "17O", "quadrupole_coupling_size_MHz": 13.6, "highest_NQR_line_MHz": 3.74}, "O3": {"Vzz_1e21_V_per_m2": -21.9, "asymmetry": 0.76, "isotope": "17O", "quadrupole_coupling_size_MHz": 13.6, "highest_NQR_line_MHz": 3.73}, "O4": {"Vzz_1e21_V_per_m2": -21.3, "asymmetry": 0.9, "isotope": "17O", "quadrupole_coupling_size_MHz": 13.2, "highest_NQR_line_MHz": 3.54}, "O5": {"Vzz_1e21_V_per_m2": -20.9, "asymmetry": 0.95, "isotope": "17O", "quadrupole_coupling_size_MHz": 12.9, "highest_NQR_line_MHz": 3.45}, "O6": {"Vzz_1e21_V_per_m2": -21.1, "asymmetry": 0.93, "isotope": "17O", "quadrupole_coupling_size_MHz": 13.1, "highest_NQR_line_MHz": 3.49}}}, "structure": {"cell": {"a": 8.147, "b": 8.396, "c": 11.494, "beta": 124.97}, "sites": [["Cs", "4e", 0.1216, 0.1204, 0.3842], ["C", "4e", 0.4, 0.6006, 0.6213], ["N", "4e", 0.2766, 0.5173, 0.6522], ["N", "4e", 0.3178, 0.7207, 0.519], ["N", "4e", 0.4021, 0.0487, 0.8107], ["O", "4e", 0.1332, 0.7394, 0.4463], ["O", "4e", 0.1526, 0.5926, 0.6586], ["O", "4e", 0.301, 0.1275, 0.1714], ["O", "4e", 0.3101, 0.0731, 0.865], ["O", "4e", 0.3242, 0.5204, 0.1951], ["O", "4e", 0.4289, 0.6958, 1.0034]], "relaxed_in": "r²SCAN", "starting_structure": "a measured one from the Crystallography Open Database"}, "ground_state": {"method": "r²SCAN", "program": "dft", "energy_above_hull_meV_per_atom": 473, "magnetic_order": "none"}, "notes_on_the_results": {"notes": ["By Löwdin's projections, N1's p orbital along the axis of Vzz holds 0.98 electrons, and the two across it 1.14 each on average; N2's p orbital along the axis of Vzz holds 0.98 electrons, and the two across it 1.15 each on average; N3's p orbital along the axis of Vzz holds 0.98 electrons, and the two across it 1.15 each on average. These counts move charge from anions to cations, so they compare only between sites with like neighbours, and to about 0.03 electron. In our tests an imbalance of under 0.2 electron followed the gradient poorly.", "Where the asymmetry is near 1, Vzz's sign and axis say little."]}, "run_times": {"this_property": ["r²SCAN single point with electric field gradients (44 atoms, 60 k-points): 20 s on 16 vCPUs (AMD EPYC).", "r²SCAN single point (44 atoms, 60 k-points): 31 s on 16 vCPUs (AMD EPYC).", "Together these used 14 vCPU-minutes."]}}